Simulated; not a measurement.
{"formula": "AgIrVO6", "space_group": "P-31c", "property": "magnetic moments under pressure", "method": {"name": "r²SCAN, from cells of slightly less and more volume with the shape and atoms relaxed, at 0 K", "program": "dft", "known_error": "In our tests of r²SCAN on three strongly magnetic metals, the net moment's fall with pressure was within 12% of the measured one in two of them, but three times too small in YFe₂, and in 29 crystals whose d ln m/d ln V was 1 or more, another meta-GGA found no magnetic order in half, and typically differed by a factor of two in the rest."}, "notes": ["The values leave out spin–orbit coupling.", "The remaining notes are on the crystal's structure and ground state.", "Without a U, r²SCAN can turn an insulating oxide or halide with moments into a metal.", "The magnetic orders were compared without spin–orbit coupling, which is strong on Ir, and can change which is lowest.", "r²SCAN can give a metal moments that are too large, or that the real one lacks, and can choose the wrong order."], "caution": "Some of these results are doubtful; see the notes after them.", "values": {"log_moment_slope_with_log_volume": 1.92, "hydrostatic_bulk_modulus_GPa": 78.7}, "structure": {"cell": {"a": 5.063, "c": 9.435}, "sites": [["Ag", "2b", 0, 0, 0], ["Ir", "2c", "1/3", "2/3", 0.25], ["V", "2d", "2/3", "1/3", 0.25], ["O", "12i", 0.0072, 0.3778, 0.6395]], "relaxed_in": "r²SCAN", "starting_structure": "a calculated one from the Alexandria database"}, "ground_state": {"method": "r²SCAN", "program": "dft", "energy_above_hull_meV_per_atom": 102, "magnetic_order": "antiferromagnetic"}, "notes_on_the_results": {"notes": ["With 2% less and more volume (steps of 0.02 in ln V), and the shape and atoms relaxed, in the same magnetic order, the pressure changes by +1.70 and −1.45 GPa, which is a bulk modulus of 78.7 GPa. Each 1% of volume changes a by 0.10% and c by 0.80%.", "The integral of the spin density's size, which is 0.24 μB per atom, changes by −4.16% when squeezed and by +3.51% when stretched, so d ln m/d ln V is 1.92.", "Its elastic constants didn't settle whether the structure is mechanically stable, and these results are for it with its symmetry kept.", "The remaining notes are on the crystal's structure and ground state.", "In its magnetic order, a distortion shifts atoms by up to 0.03 Å, which is averaged out in the structure that is given."]}, "run_times": {"this_property": ["r²SCAN relaxation in a fixed cell, 9 runs (36 atoms, 224 k-points, spin-polarised): from 3.5 min (4 steps) to 7.7 min (6 steps) on 16 vCPUs, summing to 44 min."]}}